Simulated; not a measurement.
{"formula": "Sc3Ag2Al4", "space_group": "C2/m", "property": "Bader charges", "method": {"name": "r²SCAN, with Bader's analysis of the density", "program": "our DFT code", "known_error": "In our tests on over 100 crystals, our DFT code's and VASP's mean charges of an element differed by 0.01 e in the median, and by about 0.3 e at most, in perchlorates, where our DFT code's match a calculation with all the electrons."}, "notes": ["Sites are numbered by element in the order of the structure's list, and are given only where an element's atoms differ by 0.05 e or more.", "A Bader charge is not an oxidation state: in a salt it's usually smaller, and in an alloy it also counts how the atoms share the space.", "Our own script averages the atoms' charges, and gives any maximum of the density on a bond between two like atoms of a non-metal or metalloid to those atoms.", "Electrons between the atoms, as in an electride, count as an atom's unless the density has a maximum there."], "values": {"mean_charges_e": {"Sc": 1.46, "Ag": -1.87, "Al": -0.16}, "charges_of_unlike_sites_e": {"Al1": 0.02, "Al2": -0.34}, "mean_basin_volumes_Å3": {"Sc": 12.2, "Ag": 28.0, "Al": 18.9}}, "structure": {"cell": {"a": 10.107, "b": 4.502, "c": 8.384, "beta": 118.16}, "sites": [["Sc", "2a", 0, 0, 0], ["Sc", "4i", 0.3353, 0, 0.3333], ["Ag", "4i", 0.3865, 0, 0.7199], ["Al", "4i", 0.0458, 0, 0.3786], ["Al", "4i", 0.2655, 0, 0.9313]], "relaxed_in": "r²SCAN", "starting_structure": "a calculated one from the Alexandria database"}, "ground_state": {"method": "r²SCAN", "program": "our DFT code", "energy_above_hull_meV_per_atom": 25, "magnetic_order": "none"}, "run_times": {"this_property": ["Our DFT code, r²SCAN single point with Bader charges (9 atoms, 576 k-points): 12 s on 16 vCPUs (AMD EPYC)."]}}